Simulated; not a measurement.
{"material": "amorphous Al₆₇B₁₇Ge₁₆ oxide", "family": "silicate glasses and oxynitrides", "design": {"base": "Al", "second": "Ge", "second_percent": 16, "third": "B", "third_percent": 17, "fourth": null, "fourth_percent": 0, "nitrogen": 0}, "nominal_atomic_percent": {"Al": 25.97, "B": 6.59, "Ge": 6.2, "O": 61.24}, "method": "The learned potential PET-MAD-S 1.6 cooled 6 melts of about 100 atoms (starting temperature 2900 to 3700 K) at 81 to 100 K/ps, with its pressure corrected to DFT's, to 45% of their starting temperature, and then to 300 K in a few ps. r²SCAN+rVV10 then relaxed each glass's atoms and volume at 0 K. Springs kept the hot anions from pairing. So fast a quench leaves more disorder than a real glass has, and the composition may really crystallise or unmix. VASP then calculated the cells in r²SCAN+rVV10 at one k-point, without spin. A cell counts as relaxed if no force is over 0.15 eV/Å. A learned potential proposes how the ions follow a strain or a field, and directions in which it slides are pinned. That can leave one cell's modulus a fifth too high. The moduli are Voigt's averages, an upper bound. Neighbours are counted within 1.32 times the cation's usual distance to its three nearest anions, and their means are over the cations. The mean bond length averages each kind of bond's median. The formation energy is from the elements' crystals and molecules, whose runs had their own cutoff and k-meshes, with no correction. The electrons' responses are plain r²SCAN's. The spectrum is of independent electrons on a finer mesh, with the empty bands raised by HSE06's shift. Tauc's line is fitted where α is 30,000 to 200,000 per cm, and no gap is given where it ends well below the cells' lowest transitions. The index is at 633 nm, from ε∞ in a finite field, with that spectrum's dispersion.", "check_against_measurements": {"summary": "Against measurements on dense films and bulk glasses of oxides and oxynitrides, this method's mean error, and its root-mean-square error in a change, were: density 1% low and 5% (45 cases); Young's modulus 18% low and 21% (29 cases); index 1% high and 3% (34 cases); dielectric constant κ 3% low and 37% (76 cases); Tauc gap 13% low and 23% (31 cases, and 1 with no value). Over amorphous materials of all sorts, they were 1% high and 2% for 50 bond lengths, and 1% high and 13% for 53 coordination numbers. No formation energy or thermal conductivity was compared.", "properties": {"density": {"bar": "met", "least_change_taken_as_resolved": "12%"}, "Young's modulus": {"bar": "missed, with an error in a change of 21% (23% among films), against a bar of 11% and 64% for predicting no change", "least_change_taken_as_resolved": "26%"}, "refractive index": {"bar": "missed, with an error in a change of 4.1% among films, against a bar of 3.5% and 19% for predicting no change", "least_change_taken_as_resolved": "7%"}, "dielectric constant κ": {"bar": "missed, with an error in a change of 37% (45% among films), against a bar of 15% and 90% for predicting no change", "least_change_taken_as_resolved": "45%"}, "Tauc gap": {"bar": "missed, with an error in a change of 23%, against a bar of 9% and 39% for predicting no change", "least_change_taken_as_resolved": "26%"}, "mean bond length": {"bar": "missed, with an error in a change of 2.7% among films, against a bar of 2% and 22% for predicting no change", "least_change_taken_as_resolved": "4%"}, "mean coordination number": {"bar": "missed, with an error in a change of 13% (15% among films), against a bar of 10% and 69% for predicting no change", "least_change_taken_as_resolved": "17%"}}}, "density_g_per_cm3": {"mean": 3.306, "standard_error": 0.052, "cells": 6}, "youngs_modulus_gpa": {"mean": 120.747, "standard_error": 6.977, "cells": 6}, "refractive_index": {"mean": 1.673, "standard_error": 0.012, "cells": 4}, "static_dielectric_constant": {"mean": 8.343, "standard_error": 0.415, "cells": 4}, "tauc_gap_ev": {"mean": 5.127, "standard_error": 0.111, "cells": 4}, "mean_coordination": {"mean": 4.403, "standard_error": 0.06, "cells": 6}, "mean_bond_length_angstrom": {"mean": 1.766, "standard_error": 0.006, "cells": 6}, "formation_energy_ev_per_atom": {"mean": -2.823, "standard_error": 0.005, "cells": 6}, "reuss_lower_bound_on_youngs_modulus_gpa": 98.217, "neighbours": {"Al": {"O": {"number": 4.724, "median_distance_angstrom": 1.825}}, "B": {"O": {"number": 3.075, "median_distance_angstrom": 1.378}}, "Ge": {"O": {"number": 4.486, "median_distance_angstrom": 1.792}}, "O": {"Al": {"number": 2.003, "median_distance_angstrom": 1.825}, "B": {"number": 0.334, "median_distance_angstrom": 1.378}, "Ge": {"number": 0.451, "median_distance_angstrom": 1.792}}}, "spectrum": {"note": "Near and below the gap it includes the defect states that so fast a quench leaves.", "photon_energy_ev": [4.1, 4.6, 5.1, 5.6, 6.1, 6.6, 7.1, 7.6, 8.1], "epsilon_2": [0.0, 0.0, 0.013, 0.066, 0.11, 0.285, 0.508, 0.737, 0.835]}, "notes_on_the_results": {"remarks": ["HSE06's highest filled and lowest empty levels at Γ, which may be a defect's, lie 5.48, 5.14, 5.02, 4.77 eV apart in the cells. It puts the six levels on each side of the gap 1.30 eV further apart, on average, than r²SCAN does.", "Tauc's line is fitted to the cells' mean r²SCAN spectrum of independent electrons, raised by that much, where α is 30,000 to 200,000 cm⁻¹. α first reaches 10,000 cm⁻¹ at 5.60 eV and 100,000 cm⁻¹ at 7.15 eV.", "The cells' own indices are 1.643, 1.699, 1.686, 1.665, and those cells' mean density is 3.312 g/cm³."]}, "run_times": ["melt and quench on the learned potential PET-MAD-S 1.6 (with VASP's single points, to correct its pressure), 6 runs (98 to 103 atoms): 6,114 to 6,557 s each on 4 vCPUs (AMD EPYC).", "r²SCAN+rVV10 relaxation in VASP, 6 runs (98 to 103 atoms): 324 to 2,137 s each on 16 vCPUs (AMD EPYC, Intel Xeon).", "r²SCAN response to a field in VASP, 4 runs (98 to 103 atoms): 1,024 to 1,337 s each on 16 vCPUs (AMD EPYC).", "r²SCAN+rVV10 force constants in VASP, 4 runs (98 to 103 atoms): 734 to 1,047 s each on 16 vCPUs (AMD EPYC, Intel Xeon).", "r²SCAN+rVV10 elastic constants in VASP, 6 runs (98 to 103 atoms): 1,377 to 1,856 s each on 16 vCPUs (AMD EPYC, Intel Xeon).", "HSE06 levels in VASP, 4 runs (98 to 103 atoms): 155 to 209 s each on 16 vCPUs (AMD EPYC).", "r²SCAN optical spectrum in VASP, 4 runs (98 to 103 atoms): 338 to 649 s each on 16 vCPUs (AMD EPYC, Intel Xeon)."]}